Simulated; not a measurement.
{"formula": "Li5Cu4P6", "space_group": "Immm", "property": "relaxed structure and formation energy", "method": {"name": "r²SCAN", "program": "dft", "known_error": "On compounds other than oxides and halides in our tests, it missed measured formation enthalpies by 0.06 eV per atom and volumes by 1.6% on average. Its competing phases and elements may have used any of our builds. Put on one zero, their energies agreed within 0.13 meV per atom in nine of ten, but about one magnetic run in fifty ended in another state."}, "notes": ["A learned potential took the relaxation's first steps, and DFT finished it. No distortion of lower symmetry was looked for, except any that an order of spins or orbitals brings, so the crystal may be unstable against one.", "The hull is built from a list of measured and predicted phases of these elements, in the same method. Most of those were relaxed by a learned potential and then loosely by DFT, which in a few left the potential's cell as it was.", "In our tests the cohesive energies of 22 transition metals missed by 0.4 eV per atom on average, and a compound carries its elements' errors in proportion.", "The states at the Fermi level are averaged over about 0.1 eV.", "A label such as Li1 counts that element's sites, in the structure's order.", "The formation energy is relative to bcc Li, fcc Cu and black P (measured enthalpies usually start from red P or else from white P, which lies higher).", "Our list of phases has no other structure of this formula, so none was compared.", "The relaxed crystal is itself among the listed phases, one from the Materials Project."], "values": {"formation_energy_eV_per_atom": -0.519, "energy_above_hull_meV_per_atom": 0, "cohesive_energy_eV_per_atom": 3.44, "band_gap_eV": 0.0, "states_at_fermi_level_per_eV_per_atom": 0.22, "unenhanced_sommerfeld_coefficient_mJ_per_K2_per_mol_of_atoms": 0.52, "density_g_per_cm3": 3.74, "volume_Å3_per_atom": 14.06, "magnetic_order": "none", "dimensions_of_bonding": 3, "is_polar": false, "nearest_neighbours_Å": {"P–P": 2.16, "Cu–P": 2.3, "Li–P": 2.58}, "neighbours": {"Li1": "8 P at 2.91 Å", "Li2": "6 P (2 at 2.58 and 4 at 2.67 Å) and 4 Cu at 2.96 Å", "Li3": "6 P (2 at 2.58 and 4 at 2.75 Å) and 6 Cu (2 at 2.67 and 4 at 2.85 Å)", "Cu": "4 P (1 at 2.30, 2 at 2.31 and 1 at 2.42 Å), 5 Li (1 at 2.67, 2 at 2.85 and 2 at 2.96 Å) and 2 Cu at 2.74 Å [CuP₄ tetrahedron, angles 96 to 114°]", "P1": "1 P at 2.16 Å, 2 Cu at 2.30 Å and 6 Li (2 at 2.58 and 4 at 2.67 Å)", "P2": "1 P at 2.16 Å, 3 Cu (2 at 2.31 and 1 at 2.42 Å) and 5 Li (1 at 2.58, 2 at 2.75 and 2 at 2.91 Å)"}, "shortest_distances_of_other_pairs_Å": {"Li–Li": 3.01}, "lowest_mixture_of_other_formulas": [{"formula": "Li2CuP2", "space_group": "C2/m", "share_of_atoms": 0.667, "formation_energy_eV_per_atom": -0.554, "structure_is_from": "Alexandria"}, {"formula": "LiCu2P2", "space_group": "I4/mmm", "share_of_atoms": 0.333, "formation_energy_eV_per_atom": -0.385, "structure_is_from": "the Materials Project"}], "energy_above_that_mixture_meV_per_atom": -21}, "structure": {"cell": {"a": 3.851, "b": 8.664, "c": 12.643}, "sites": [["Li", "2a", 0, 0, 0], ["Li", "4h", 0, 0.1735, 0.5], ["Li", "4i", 0, 0, 0.2791], ["Cu", "8l", 0, 0.2674, 0.1736], ["P", "4j", 0.5, 0, 0.4144], ["P", "8l", 0, 0.3753, 0.3501]], "relaxed_in": "r²SCAN", "before_relaxation": {"source": "a calculated one from the Materials Project", "space_group": "Immm", "cell": {"a": 3.837, "b": 8.661, "c": 12.61}, "sites": [["Li", "2a", 0, 0, 0], ["Li", "4h", 0, 0.1747, 0.5], ["Li", "4i", 0, 0, 0.2785], ["Cu", "8l", 0, 0.2676, 0.1736], ["P", "4j", 0.5, 0, 0.4147], ["P", "8l", 0, 0.3759, 0.3505]]}}, "notes_on_the_results": {"notes": ["Through its 8 P, Li1 shares faces with 4 Li, edges with 8 Li and 4 Cu, and corners with 16 Cu. Through its 6 P, Li2 shares a face with 1 Li, edges with 8 Li and 4 Cu, and corners with 8 Li (Li–P–Li 135 to 144°) and 6 Cu. Through its 6 P, Li3 shares faces with 3 Li, edges with 4 Li and 6 Cu, and corners with 8 Li (Li–P–Li 135 to 144°) and 4 Cu. Through its 4 P, Cu shares edges with 6 Li and 2 Cu, and corners with 9 Li and 3 Cu (Cu–P–Cu 113 to 122°).", "No moments survive from a start with parallel spins."]}, "run_times": {"relaxation_and_ground_state": ["The learned potential PET-MAD, first guess at the structure, which DFT may not use (15 atoms): 10 s on 4 vCPUs (Intel Xeon).", "r²SCAN single point, 3 runs (15 atoms): from 7 s (144 k-points, light settings) to 18 s (48 k-points, spin-polarised) on 4 vCPUs, summing to 34 s.", "r²SCAN relaxation, 2 runs (15 atoms): 22 s (216 k-points, 7 steps) and 27 s (432 k-points, 4 steps) on 4 vCPUs (AMD EPYC).", "r²SCAN single point with band energies (15 atoms, 288 k-points, bands at 193 k-points): 64 s on 4 vCPUs (Intel Xeon Platinum 8124M).", "Together these used 10 vCPU-minutes."]}}